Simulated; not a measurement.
{"formula": "CsTlGeBr4", "space_group": "I4mm", "property": "refractive index and optical absorption", "method": {"name": "r²SCAN+rVV10 by independent particles, moved to HSE06's gap, without excitons, local fields, phonons or spin–orbit coupling", "program": "dft", "known_error": "In our tests on 54 crystals with direct gaps over 1.2 eV, it missed the refractive index measured below the gap by 3% on average, while Abbe numbers were about a quarter too high, and absorption near the edge was often only half the measured."}, "notes": ["If p, d or f levels of Tl form a band edge, spin–orbit coupling mixes them, which can shrink the spread between polarisations.", "The onsets share the error of HSE06's gap. In our tests on 150 semiconductors to which it gave 1 to 4 eV, HSE06 missed the measured gap by 0.3 eV on average, and was up to about 1 eV too narrow in ionic ones.", "If this is a halide perovskite, its gap with the coupling is far too narrow: in our tests by 0.5 eV with germanium, and in static cubic cells by 1.1 to 2.1 with tin and 1.5 with lead.", "Coordinates of k are in the reciprocal axes of the conventional cell.", "The remaining notes are on the crystal's structure and ground state.", "Without spin–orbit coupling, the gap in r²SCAN+rVV10 of a halide of Tl or Pb is typically about 10% too narrow."], "caution": "Some of these results are doubtful; see the notes after them.", "values": {"refractive_index_at_long_wavelengths": 2.31, "electronic_permittivity": 5.35, "refractive_index_at_589_nm": 2.44, "refractive_index_at_589_nm_by_polarisation": {"across c": 2.54, "along c": 2.25}, "birefringence_at_long_wavelengths": 0.276, "birefringence_at_589_nm": 0.294, "abbe_number": null, "onset_of_direct_absorption_at_1_per_μm_eV": 1.65, "onset_above_band_gap_eV": 0.01, "onset_of_direct_absorption_at_10_per_μm_eV": 2.17, "direct_absorption_at_589_nm_per_μm": 9.8, "efficiency_of_an_ideal_solar_cell_0.5_μm_thick_by_direct_absorption_percent": 29.6}, "structure": {"cell": {"a": 5.415, "c": 17.155}, "sites": [["Cs", "2a", 0, 0, 0], ["Tl", "2a", 0, 0, 0.2827], ["Ge", "2a", 0, 0, 0.6473], ["Br", "2a", 0, 0, 0.4659], ["Br", "2a", 0, 0, 0.7988], ["Br", "4b", 0, 0.5, 0.1467]], "relaxed_in": "r²SCAN+rVV10", "starting_structure": "a calculated one from the Alexandria database"}, "ground_state": {"method": "r²SCAN+rVV10", "program": "dft", "energy_above_hull_meV_per_atom": 54, "magnetic_order": "none"}, "notes_on_the_results": {"notes": ["Every transition is moved up by 0.37 eV, which makes the least direct gap 1.65 eV, as in HSE06. That is also its band gap, to within 0.02 eV.", "The transition across r²SCAN+rVV10's least direct gap, at the zone-boundary point k = (0.5, 0.5, 0), is allowed: its Kane energy 2|p|²/m is 4.73 eV, as a mean over polarisations (7.1 across c and 0.00 along c). Another strong transition lies only 0.07 eV higher, and isn't counted.", "Some polarisation reaches 1 per μm at 1.65 eV, and at 3.07 eV all of them do, a spread of 1.42 eV. By axis, it is first reached at 1.65 eV across c and 3.07 eV along c.", "Up to 9 eV, the mean ε₂, smoothed by 0.1 eV, has 5 peaks, of which the lowest in energy and the most prominent are 4.3 at 3.2 eV, 4.7 at 4.5 eV, 6.6 at 5.4 eV and 3.6 at 8.7 eV.", "Light of 589 nm lies above the direct gap, so the index there is the real part of a complex one, which we haven't tested and which can change fast with the wavelength. The mean index doesn't rise from 656 nm to 486, where it is 2.54 and 2.42, so it has no Abbe number.", "The mean indices, the absorption, its onsets and the efficiency are from n and k averaged over the three principal polarisations, whose permittivities are the eigenvalues of the complex tensor. The electronic permittivity is the mean of those eigenvalues in the static limit, and so needn't be the mean index squared. At 589 nm the three polarisations have indices of 2.25, 2.54 and 2.54, and coefficients 4πk/λ of 0.01, 15 and 15 per μm. Where the polarisations differ much, a real film or powder can be far from their mean, depending on its grains' size and orientation.", "Sunlight (AM1.5G) offers 24.4 mA/cm² above the band gap of 1.64 eV, of which a film 500 nm thick on a mirror, with no reflection at its front, absorbs 24.0. With only the radiative loss of a perfect absorber with that gap, a film's efficiency would be 29.6%.", "Spin–orbit coupling, which is left out, narrows the least direct gap by 0.07 eV, and may move the onsets by as much."]}, "run_times": {"this_property": ["HSE06 single point with band energies (7 atoms, 75 k-points, bands at 2 k-points): 19 s on 16 vCPUs (Intel Xeon).", "r²SCAN+rVV10 single point with independent-particle optics (7 atoms, 75 k-points, 76 bands, k·p interpolation between the k-points): 45 s on 4 vCPUs (Intel Xeon).", "r²SCAN+rVV10 single point with independent-particle optics (7 atoms, 75 k-points, 1 k-point for the optics, 13 empty bands): 37 s on 4 vCPUs (Intel Xeon).", "Together these used 11 vCPU-minutes."]}}